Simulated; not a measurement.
{"formula": "K2Na3Pb", "space_group": "R-3m", "property": "electric field gradients and quadrupole couplings", "method": {"name": "r²SCAN", "program": "dft", "known_error": "In our tests on 74 crystals, 83 quadrupole couplings of various elements lay typically 10% from the measured ones, and within 25% four times in five, though small ones can be far off."}, "notes": ["The gradients are for atoms at rest. Vzz is the tensor's principal value of largest size. A coupling is the size of eQVzz/h, for the isotope's tabulated quadrupole moment Q (Stone, IAEA, INDC(NDS)-0833, 2021).", "Spin–orbit coupling is left out, which can move the gradients at and beside Pb. In our tests it moved some heavy elements' by next to nothing, and Bi's in Bi₂Se₃ by over half.", "We haven't compared a gradient at Pb with measurement, so the known error doesn't cover it."], "caution": "Some of these results are doubtful; see the notes after them.", "values": {"sites": {"K": {"Vzz_1e21_V_per_m2": 1.29, "asymmetry": 0.0, "isotope": "39K", "quadrupole_coupling_size_MHz": 1.88, "highest_NQR_line_MHz": 0.941}, "Na": {"Vzz_1e21_V_per_m2": -1.34, "asymmetry": 0.19, "Vzz_axis": "towards a neighbouring Pb", "isotope": "23Na", "quadrupole_coupling_size_MHz": 3.38, "highest_NQR_line_MHz": 1.7}, "Pb": {"Vzz_1e21_V_per_m2": 12.3, "asymmetry": 0.0}}}, "structure": {"cell": {"a": 7.066, "c": 16.588}, "sites": [["K", "6c", 0, 0, 0.3686], ["Na", "9d", 0.5, 0, 0.5], ["Pb", "3a", 0, 0, 0]], "relaxed_in": "r²SCAN", "starting_structure": "a calculated one from the Alexandria database"}, "ground_state": {"method": "r²SCAN", "program": "dft", "energy_above_hull_meV_per_atom": 33, "magnetic_order": "none"}, "notes_on_the_results": {"notes": ["At K and Pb, a coarser mesh of k-points may change the gradient by up to a quarter, or by 0.04 × 10²¹ V/m² where it is small.", "The remaining notes are on the crystal's structure and ground state.", "Spin–orbit coupling takes the ground state's density of states at the Fermi level from 0.39 to 0.48 per eV per atom."]}, "run_times": {"this_property": ["r²SCAN single point with electric field gradients (6 atoms, 12×12×12 k-mesh): 16 s on 16 vCPUs (Intel Xeon).", "r²SCAN single point with electric field gradients (6 atoms, 1,024 k-points): 42 s on 4 vCPUs (Intel Xeon).", "Together these used 7.1 vCPU-minutes."]}}